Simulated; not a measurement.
{"material": "amorphous SiO₂/largely crystalline HfO₂ with an oxide layer of 75% Ti and 25% Bi", "family": "dipole layers between amorphous silica and largely crystalline hafnia", "design": {"dopant": "Ti", "codopant": "Bi", "share": 25}, "added_cations_1e14_per_cm2": {"Bi": 1.81, "Ti": 5.44}, "method": "Learned potentials made this structure. NEP89 quenched the two films, and PET-MAD relaxed them, and then, with every mass set to 25 u, melted the middle of the stack at 5000 K, held it at 3200 K for 4.5 ps, cooled it to 1400 K in 9 ps and then to 100 K, and relaxed it. r²SCAN at 500 eV (PAW, Γ point, dipole correction) then relaxed it for up to 12 steps, towards 0.12 eV/Å. Atoms tagged 0 stayed where the potentials put them, and those tagged 2 moved as one body. The undoped stacks' and crystalline oxides' values were calculated beforehand in the DFT code, with the same PAW files. A threshold shift is the vacuum step of a blank, which is the same stack with a layer of HfO₂, less this stack's.", "check_against_measurements": "This method missed its check: for six elements, differences between mean shifts were 0.32 V off, where 0.25 was allowed and predicting no change gives 0.44. That supports a large change's direction, and not its size. The other quantities are unchecked. No measured shift was compared for Bi. Measured with Ti alone, in other stacks: about +0.25 V for 1 nm of its oxide (Maeng et al., Applied Physics Letters 96, 082905, 2010).", "limits": "There is no silicon channel, gate metal or fixed charge, and the layer was put at the interface by hand. The potentials have no explicit long-range electrostatics. PET-MAD's energies favour large dipoles more than r²SCAN's do, so it probably exaggerates differences between layers. The slab's free faces can set its gap. The melt's height is fixed by an assumed volume for each oxide, which the added thickness mostly repeats.", "note": "This is one small glass. Its step scatters from glass to glass by 0.6 to 1.2 V, depending on the layer, so only the mean of many is a prediction. A state's shares are as the DFT code divides it among the atoms, and another division would give other shares.", "zero_of_the_shifts": "The blank only adds HfO₂ to HfO₂, which should shift nothing, yet its vacuum step lies 0.26 ± 0.05 V from that of the stack with no layer, for an unknown cause. So the zero of these shifts is unsure by about that much, and those from the blank were mostly more negative than the measured ones.", "threshold_shift_of_all_cells_V": {"mean": -0.28, "standard_error": 0.057, "cells": 126, "mean_from_the_stack_with_no_layer": -0.018}, "r2SCAN": {"vacuum_step_hafnia_less_silica_eV": -0.767, "slab_gap_eV": 2.846, "highest_filled_state_shares": {"O": 0.94, "Si": 0.0, "Hf": 0.06, "Ti": 0.0, "Bi": 0.0}, "lowest_empty_state_shares": {"O": 0.22, "Si": 0.01, "Hf": 0.01, "Ti": 0.75, "Bi": 0.0}, "threshold_shift_V": -1.095, "largest_force_left_eV_per_angstrom": 0.117, "dopants": {"Bi": {"effective_coordination_number": 3.45, "oxygen_bond_angstrom": 2.134, "share_of_its_oxygens_on_Si": 0.29, "share_of_its_oxygens_on_Hf": 0.71}, "Ti": {"effective_coordination_number": 4.38, "oxygen_bond_angstrom": 1.862, "share_of_its_oxygens_on_Si": 0.44, "share_of_its_oxygens_on_Hf": 0.44}}, "Si_O_Si_bridges": 41, "oxygens_on_one_Si": 14, "O_O_bonds": 0}, "structure_from_the_learned_potentials": {"cell_angstrom": [10.5, 10.5, 29.0], "elements": "O O O O Si O Si O O O O O Si O O Si Si Si O Si Si O O O Si O Si O O Si O O O Si O O O O O Si Si O O Si O O O O O Si Si O O O O O O Si Si O Si O O O Si Si O O Si O O Si O Hf Hf O O O O O O O O O O O O Hf O O Hf Hf O O O Hf Hf O O Hf O Hf Hf O Hf Hf Hf Hf O O Hf O Hf O O O O O O O O O O Hf O O O O Hf Hf Hf Hf O O O O Hf O Hf O O Hf O O O O Ti O Ti O Ti O O Ti O O O O Bi O O Ti O Bi Ti O O", "tags": "01001111001000010100011011110001001000001110110010001011111100011010110121211222221112211222122211121112112111222212111121112122211212222221211111111111111111111111111", "positions_angstrom": [[7.958, 3.794, 7.691], [5.98, 8.382, 10.102], [5.118, 6.359, 5.391], [9.864, 5.05, 6.14], [3.856, 10.468, 10.496], [1.102, 2.972, 10.053], [3.16, 4.887, 10.688], [4.892, 10.482, 11.704], [9.252, 0.925, 7.842], [0.346, 1.408, 5.709], [5.582, 3.82, 12.397], [6.62, 9.999, 7.705], [1.799, 3.466, 8.653], [5.679, 4.941, 7.479], [5.818, 0.955, 5.532], [0.547, 3.944, 14.836], [1.825, 1.175, 6.387], [8.207, 6.173, 11.77], [1.164, 7.209, 6.597], [4.845, 2.131, 6.082], [5.746, 4.946, 5.847], [6.404, 3.53, 9.797], [7.483, 2.164, 11.959], [1.703, 10.051, 6.392], [2.184, 2.367, 11.137], [8.001, 4.595, 11.621], [8.659, 5.258, 16.292], [9.549, 6.527, 12.584], [5.318, 7.782, 7.72], [0.31, 5.913, 7.171], [3.46, 8.271, 6.046], [3.049, 3.629, 11.792], [8.858, 8.914, 8.871], [5.643, 9.071, 8.654], [0.408, 10.433, 9.605], [2.117, 8.838, 8.471], [7.311, 4.863, 5.382], [4.976, 3.59, 5.33], [1.847, 2.175, 7.675], [2.095, 8.552, 6.872], [9.485, 7.542, 9.419], [4.082, 10.252, 14.449], [8.508, 0.407, 10.465], [9.296, 1.217, 6.212], [0.446, 2.322, 14.597], [3.206, 4.117, 9.248], [4.357, 10.012, 8.972], [9.771, 6.56, 8.197], [9.509, 4.333, 15.238], [6.4, 3.652, 8.163], [5.002, 7.804, 6.12], [8.697, 2.614, 5.636], [0.35, 7.929, 10.279], [8.28, 0.032, 5.663], [9.584, 0.792, 12.942], [7.274, 10.227, 12.864], [2.57, 9.465, 10.885], [9.337, 10.464, 9.154], [8.214, 0.738, 12.032], [4.398, 5.9, 10.882], [6.719, 10.214, 6.067], [3.318, 1.574, 5.809], [5.481, 2.404, 7.592], [1.467, 1.556, 12.286], [0.577, 1.082, 13.533], [8.514, 4.124, 6.194], [3.196, 1.436, 10.303], [6.064, 8.851, 5.443], [6.806, 3.515, 11.395], [8.401, 6.792, 10.298], [1.253, 4.799, 7.904], [1.371, 9.152, 9.849], [6.283, 2.458, 21.846], [9.042, 9.334, 19.37], [7.748, 2.456, 23.239], [1.255, 10.23, 14.154], [7.051, 5.963, 18.265], [1.03, 5.958, 21.849], [1.03, 9.463, 21.846], [1.032, 2.462, 21.856], [9.006, 9.472, 21.648], [3.794, 7.712, 23.605], [7.606, 0.45, 19.448], [6.037, 0.674, 16.5], [5.057, 9.538, 18.233], [6.6, 4.204, 23.668], [3.757, 9.473, 21.65], [4.034, 1.234, 15.908], [2.339, 4.331, 19.837], [3.792, 4.21, 23.616], [5.17, 7.707, 22.139], [7.752, 5.955, 23.238], [1.783, 5.712, 10.946], [1.355, 7.711, 23.658], [9.008, 2.459, 21.657], [5.164, 0.709, 22.138], [6.229, 4.117, 18.367], [4.463, 8.176, 12.84], [3.208, 2.437, 14.542], [10.414, 0.711, 22.141], [4.926, 0.886, 19.983], [6.164, 7.748, 18.43], [0.982, 0.827, 18.111], [6.605, 7.706, 23.664], [3.294, 6.167, 19.532], [3.55, 9.507, 19.618], [7.752, 9.46, 23.235], [3.456, 2.572, 19.53], [10.147, 0.715, 19.996], [5.619, 2.66, 14.951], [2.502, 5.958, 23.235], [6.279, 9.458, 21.849], [2.501, 2.46, 23.243], [9.04, 4.21, 23.612], [4.885, 4.217, 19.895], [1.348, 0.708, 23.667], [1.709, 7.672, 13.087], [7.69, 8.851, 17.574], [10.231, 9.81, 17.819], [7.641, 4.069, 19.769], [9.039, 0.708, 23.613], [10.047, 7.591, 19.938], [7.57, 7.806, 19.844], [8.716, 5.999, 19.586], [6.597, 0.709, 23.664], [7.286, 2.34, 18.0], [3.79, 0.711, 23.612], [1.352, 4.212, 23.67], [10.417, 7.711, 22.136], [8.799, 2.314, 19.518], [3.016, 6.02, 16.245], [10.416, 4.208, 22.144], [4.89, 7.639, 20.027], [9.007, 5.961, 21.652], [9.044, 7.712, 23.605], [3.76, 5.956, 21.652], [2.501, 9.463, 23.233], [3.757, 2.463, 21.657], [5.164, 4.205, 22.143], [7.305, 4.302, 16.426], [6.281, 5.954, 21.853], [0.874, 4.24, 18.309], [2.555, 0.374, 16.871], [2.371, 0.654, 19.613], [2.082, 2.668, 18.032], [1.473, 4.478, 16.064], [5.545, 9.636, 13.407], [2.708, 7.846, 15.537], [5.348, 7.327, 11.467], [6.331, 8.76, 14.825], [2.594, 8.917, 14.106], [10.143, 4.251, 19.979], [9.54, 5.369, 17.69], [6.055, 0.744, 18.428], [6.839, 6.829, 12.348], [1.013, 4.801, 13.537], [1.929, 5.953, 17.97], [4.073, 5.096, 14.818], [8.272, 8.746, 15.544], [4.755, 2.416, 17.899], [2.414, 7.958, 19.547], [0.858, 6.251, 12.432], [8.318, 6.68, 15.662], [7.491, 2.215, 15.753], [4.434, 3.605, 13.873], [10.086, 2.432, 17.965], [4.475, 6.213, 17.738]]}, "structure_after_r2SCAN": {"cell_angstrom": [10.5, 10.5, 29.0], "elements": "O O O O Si O Si O O O O O Si O O Si Si Si O Si Si O O O Si O Si O O Si O O O Si O O O O O Si Si O O Si O O O O O Si Si O O O O O O Si Si O Si O O O Si Si O O Si O O Si O Hf Hf O O O O O O O O O O O O Hf O O Hf Hf O O O Hf Hf O O Hf O Hf Hf O Hf Hf Hf Hf O O Hf O Hf O O O O O O O O O O Hf O O O O Hf Hf Hf Hf O O O O Hf O Hf O O Hf O O O O Ti O Ti O Ti O O Ti O O O O Bi O O Ti O Bi Ti O O", "tags": "01001111001000010100011011110001001000001110110010001011111100011010110121211222221112211222122211121112112111222212111121112122211212222221211111111111111111111111111", "positions_angstrom": [[7.958, 3.794, 7.691], [6.042, 8.421, 10.092], [5.118, 6.359, 5.391], [9.864, 5.05, 6.14], [3.832, 10.512, 10.455], [1.07, 3.031, 10.038], [3.235, 4.918, 10.542], [4.89, 10.596, 11.63], [9.252, 0.925, 7.842], [0.346, 1.408, 5.709], [5.568, 3.926, 12.263], [6.62, 9.999, 7.705], [1.799, 3.466, 8.653], [5.679, 4.941, 7.479], [5.818, 0.955, 5.532], [0.434, 4.035, 14.436], [1.825, 1.175, 6.387], [8.221, 6.163, 11.736], [1.164, 7.209, 6.597], [4.845, 2.131, 6.082], [5.746, 4.946, 5.847], [6.432, 3.518, 9.777], [7.41, 2.167, 11.984], [1.703, 10.051, 6.392], [2.165, 2.396, 11.075], [8.057, 4.574, 11.603], [8.581, 5.483, 15.764], [9.58, 6.599, 12.465], [5.318, 7.782, 7.72], [0.31, 5.913, 7.171], [3.46, 8.271, 6.046], [3.072, 3.665, 11.674], [8.858, 8.914, 8.871], [5.643, 9.071, 8.654], [0.374, 10.422, 9.628], [2.117, 8.838, 8.471], [7.311, 4.863, 5.382], [4.976, 3.59, 5.33], [1.847, 2.175, 7.675], [2.095, 8.552, 6.872], [9.463, 7.535, 9.412], [3.963, 10.344, 14.24], [8.416, 0.464, 10.376], [9.296, 1.217, 6.212], [0.316, 2.395, 14.411], [3.254, 4.062, 9.154], [4.357, 10.012, 8.972], [9.771, 6.56, 8.197], [9.402, 4.489, 14.737], [6.4, 3.652, 8.163], [5.002, 7.804, 6.12], [8.697, 2.614, 5.636], [0.338, 7.916, 10.286], [8.28, 0.032, 5.663], [9.549, 0.791, 12.787], [7.262, 10.184, 12.774], [2.551, 9.502, 10.882], [9.315, 10.466, 9.141], [8.151, 0.742, 11.949], [4.5, 5.89, 10.706], [6.719, 10.214, 6.067], [3.318, 1.574, 5.809], [5.481, 2.404, 7.592], [1.463, 1.556, 12.199], [0.505, 1.127, 13.408], [8.514, 4.124, 6.194], [3.149, 1.462, 10.214], [6.064, 8.851, 5.443], [6.823, 3.541, 11.361], [8.357, 6.766, 10.245], [1.253, 4.799, 7.904], [1.358, 9.154, 9.845], [6.155, 2.706, 21.285], [8.97, 9.571, 18.838], [7.619, 2.704, 22.678], [1.146, 10.292, 14.082], [6.987, 6.252, 17.671], [0.901, 6.207, 21.288], [0.902, 9.711, 21.285], [0.904, 2.71, 21.295], [8.877, 9.72, 21.087], [3.666, 7.96, 23.044], [7.543, 0.746, 18.933], [6.015, 0.852, 16.02], [5.096, 9.797, 17.76], [6.472, 4.452, 23.107], [3.629, 9.721, 21.088], [3.957, 1.418, 15.692], [2.216, 4.528, 19.287], [3.664, 4.458, 23.055], [5.042, 7.955, 21.578], [7.624, 6.203, 22.677], [1.897, 5.8, 10.717], [1.227, 7.959, 23.097], [8.88, 2.707, 21.096], [5.036, 0.957, 21.577], [6.067, 4.447, 17.81], [4.47, 8.216, 12.679], [3.032, 2.518, 14.327], [10.286, 0.96, 21.58], [4.805, 1.134, 19.43], [6.123, 8.019, 17.948], [0.859, 1.071, 17.762], [6.477, 7.954, 23.103], [3.167, 6.415, 19.023], [3.392, 9.852, 18.929], [7.624, 9.708, 22.674], [3.342, 2.798, 19.016], [10.033, 0.969, 19.442], [5.399, 2.864, 14.72], [2.374, 6.207, 22.674], [6.151, 9.706, 21.288], [2.372, 2.708, 22.682], [8.912, 4.458, 23.051], [4.778, 4.426, 19.375], [1.22, 0.956, 23.106], [1.713, 7.629, 13.014], [7.728, 9.088, 17.147], [10.203, 10.039, 17.29], [7.498, 4.379, 19.214], [8.911, 0.956, 23.052], [9.949, 7.834, 19.369], [7.465, 8.049, 19.373], [8.611, 6.248, 19.035], [6.469, 0.957, 23.103], [7.166, 2.65, 17.466], [3.662, 0.96, 23.051], [1.223, 4.46, 23.109], [10.289, 7.959, 21.575], [8.665, 2.641, 18.982], [2.896, 6.167, 15.823], [10.288, 4.456, 21.583], [4.779, 7.817, 19.44], [8.879, 6.209, 21.091], [8.916, 7.96, 23.044], [3.631, 6.204, 21.091], [2.373, 9.711, 22.672], [3.629, 2.712, 21.096], [5.036, 4.453, 21.582], [7.184, 4.597, 15.857], [6.153, 6.202, 21.292], [0.773, 4.438, 17.787], [2.739, 0.333, 16.936], [2.192, 0.987, 19.329], [2.002, 2.836, 17.44], [1.344, 4.674, 15.613], [5.472, 9.689, 13.312], [2.74, 8.092, 15.387], [5.399, 7.308, 11.399], [6.229, 8.798, 14.709], [2.531, 9.042, 13.93], [10.011, 4.478, 19.437], [9.447, 5.55, 17.166], [6.011, 1.002, 17.943], [6.854, 6.8, 12.331], [0.949, 4.716, 13.062], [1.767, 6.205, 17.487], [3.854, 5.291, 14.295], [8.277, 8.981, 15.118], [4.653, 2.633, 17.377], [2.341, 8.238, 18.969], [0.874, 6.32, 12.165], [8.418, 6.926, 15.123], [7.375, 2.491, 15.254], [4.223, 3.711, 13.562], [9.983, 2.672, 17.462], [4.364, 6.146, 17.233]]}, "run_times": ["melt and quench of 2 cells with the learned potential PET-MAD, 64 runs (167 atoms): 2,158 to 6,281 s each on 4 vCPUs (AMD EPYC, Intel Xeon).", "r²SCAN relaxation, 128 runs (167 atoms): 103 to 1,185 s each on 16 vCPUs (AMD EPYC, Intel Xeon).", "HSE06 single point, 4 runs (167 atoms): 488 to 725 s each on 16 vCPUs (AMD EPYC, Intel Xeon)."]}